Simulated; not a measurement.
{"formula": "Sr2Pt4AgAs3", "space_group": "P-4m2", "property": "plasma frequency and Fermi velocity", "method": {"name": "r²SCAN", "program": "The DFT code and BoltzTraP2 26.3.1", "known_error": "In our tests on 28 metals, its plasma frequencies missed the measured ones by 13% in the median and were mostly too high, most of all in the magnets Fe and FeSn, at 1.7 and 2.6 times the measured."}, "notes": ["BoltzTraP2 interpolated the bands from 252 irreducible k-points. The sums over the Fermi surface are at 300 K, without spin–orbit coupling. The plasma frequency is Drude's, unscreened. All electrons are taken to have one mean free path λ, which isn't calculated. Correlations that make electrons heavier are left out."], "values": {"plasma_frequency_eV": 4.24, "rms_fermi_velocity_1e5_m_per_s": 5.86, "resistivity_times_mean_free_path_1e-16_ohm_m2": 16.4, "lowest_plasma_frequency_eV": 3.64, "highest_plasma_frequency_eV": 4.51, "resistivity_times_mean_free_path_along_best_axis_1e-16_ohm_m2": 14.2, "resistivity_times_mean_free_path_along_worst_axis_1e-16_ohm_m2": 23.5}, "structure": {"cell": {"a": 4.471, "c": 10.115}, "sites": [["Sr", "2g", 0, 0.5, 0.2516], ["Pt", "1a", 0, 0, 0], ["Pt", "1b", 0.5, 0.5, 0], ["Pt", "2g", 0, 0.5, 0.6375], ["Ag", "1c", 0.5, 0.5, 0.5], ["As", "1d", 0, 0, 0.5], ["As", "2g", 0, 0.5, 0.8764]], "relaxed_in": "r²SCAN", "starting_structure": "a calculated one from the Alexandria database"}, "ground_state": {"method": "r²SCAN", "program": "dft", "energy_above_hull_meV_per_atom": 98, "magnetic_order": "none"}, "notes_on_the_results": {"notes": ["The plasma frequency is 4.51 eV in the ab plane and 3.64 along c, with a root mean square of 4.24. On their own k-mesh, these sums have 0.41 states per eV and atom at the Fermi level.", "The resistivity times λ is 14.2 × 10⁻¹⁶ Ω m² in the ab plane and 23.5 along c, with a harmonic mean of 16.4."]}, "run_times": {"this_property": ["r²SCAN single point with band energies (10 atoms, 256 k-points, bands at 50 k-points): 42 s on 4 vCPUs (Intel Xeon).", "r²SCAN single point with band energies, 4 runs (10 atoms, 256 k-points): from 16 s (bands at 252 k-points) to 28 s (bands at 320 k-points) on 16 vCPUs, summing to 85 s.", "BoltzTraP2, band interpolation and Boltzmann transport, 3 runs (10 atoms, 6 bands): from 5 s (50 irreducible k-points) to 6 s (252 irreducible k-points) on 4 vCPUs (Intel Xeon), summing to 17 s.", "Together these used 27 vCPU-minutes."]}}